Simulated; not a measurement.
{"formula": "Cr6CN2", "space_group": "P-31m", "property": "altermagnetism and spin splitting", "method": {"name": "r²SCAN", "program": "dft", "known_error": "Its classing of a given order agreed with a second analysis for all 137 antiferromagnets in our tests, so it is as sure as the calculated order and structure."}, "notes": ["The remaining notes are on the crystal's structure and ground state.", "r²SCAN can give a metal moments that are too large, or that the real one lacks, and can choose the wrong order.", "r²SCAN puts the magnetic metals Cr, Fe and Co too low in energy beside many of their compounds, so this crystal's energy above the hull may be too high."], "caution": "The crystal's structure or ground state is in some doubt; see the notes after the results.", "values": {"is_altermagnet": false, "largest_spin_moment_within_a_sphere_μB": 1.94}, "structure": {"cell": {"a": 4.874, "c": 4.533}, "sites": [["Cr", "6k", 0.338, 0, 0.2461], ["C", "1a", 0, 0, 0], ["N", "2d", "1/3", "2/3", 0.5]], "relaxed_in": "r²SCAN", "starting_structure": "a calculated one, made by putting other elements into a structure from the Materials Project or the Crystallography Open Database and relaxing it with the learned potential PET-OMat"}, "ground_state": {"method": "r²SCAN", "program": "dft", "energy_above_hull_meV_per_atom": 93, "magnetic_order": "antiferromagnetic"}, "notes_on_the_results": {"notes": ["In the calculated order, spins are opposed in 2/3 of the Cr–Cr pairs at 2.73 Å and in 2/3 at 2.77 Å. The real crystal's pattern can be another.", "It isn't an altermagnet, since a translation takes one spin's atoms to the other's, which makes the two spins' bands the same at every k-point. None of the orders that were searched is one.", "The remaining notes are on the crystal's structure and ground state.", "A non-collinear magnetic order, of which none was calculated, is likely to be lower.", "In its magnetic order, a distortion strains the crystal by up to 1.0% and shifts atoms by up to 0.10 Å, which is averaged out in the structure that is given."]}}